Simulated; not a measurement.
{"formula": "InP", "crystal": "InP", "space_group": "F-43m", "property": "how much a point defect lowers the lattice thermal conductivity", "of": {"defect": "F on P's site", "site": "4c (0.25, 0.25, 0.25)", "charge": 0, "unpaired_electrons": 0, "guest's_distance_from_that_site_in_r²SCAN_Å": 1.16, "masses_amu": {"F": 19.0, "P": 31.0}, "1e20_per_cm3_as_percent_of_the_atoms": 0.26}, "series": ["Defects on P's site in InP, at a charge of 0, as scatterers of heat", "F on P's site in InP, at each charge, as a scatterer of heat", "F on P's site in different crystals, at a charge of 0, as a scatterer of heat"], "method": {"programs": "VASP 6.6.1 for the forces, phono3py 4.13 for three-phonon scattering and the Boltzmann equation, FourPhonon 1.3 for four-phonon scattering, and our own scripts for the sum over the three lowest branches, isotope scattering (by Tamura's formula), relaxations, force constants and T-matrix", "steps": ["The defect's spin and starting structure were taken from a separate search of ours in VASP, among several structures. By that search's energies in r²SCAN+rVV10, set against HSE06's band edges, this is its stable charge for Fermi levels from 0.57 to 1.42 eV above the valence-band top, in a gap of 1.42 eV.", "It was relaxed in r²SCAN in supercells of 64 and 216 sites, and from r²SCAN's structure in HSE06 and in PBEsol in 64, each at that method's own lattice constants. Since one k-point can distort a defect in the small supercell, r²SCAN relaxed it there with 4 symmetric ones, and the force that one alone then leaves was taken out of the other two methods' relaxations. Its distances and stretching constants are given for the large supercell in r²SCAN, and for the small one in the other two.", "In each of those, force constants were calculated for the guest and its first neighbours, and for any far-moved or spin-bearing atoms and their neighbours, by moves of ±0.02 Å, with symmetry used for equivalent atoms. In r²SCAN's small supercell that was done for the nearest 19 atoms, out to about the second neighbours, and every method takes the outer ones' part from there. HSE06 and PBEsol take the change from the small supercell to the large one from r²SCAN. Further out, to about 12 Å, the change in the force constants comes from the defect's strain and the pure crystal's third-order constants.", "Each phonon's rate of scattering is the T-matrix's, which holds to all orders for one defect in an endless crystal (after Mingo and others, 2010). It's averaged over the defect's orientations, multiplied by the concentration, and added to the phonon's other rates. A rate that is given for a frequency is a weighted mean over the phonons within about 12% of it, each scaled to it as the fourth power (or within about 20% and as the square, for the pure crystal's). So near a sharp resonance it can be far from the rate at that very frequency. Mass and bonds interfere, so their separate parts don't add up to the whole. A resonance here is a frequency at which one scattering channel's phase shift rises through an odd multiple of π/2, where that channel scatters as strongly as it can. It may be sharp or very broad, and is counted only if the shift goes on by at least 0.1π before it falls back. The shifts are found with the crystal's spectrum smoothed over about 0.2% of its highest frequency, so a resonance that needs a sharper feature of that spectrum, such as a flat band's edge, isn't counted. In 200 tests on coarser grids of frequencies and wavevectors, 96% gave the same result within 3%. In the others the lowest resonance moved by up to 60%, or was found on only one grid.", "The pure crystal was relaxed in each method, at 0 K and with no thermal expansion. HSE06's was relaxed in r²SCAN with the hybrid's change in the forces and stress added, as found in a supercell of 64 atoms.", "Its harmonic force constants come from moving each atom by ±0.02 Å, in r²SCAN in a supercell of 216 atoms. HSE06's and PBEsol's are those, plus the method's own difference from r²SCAN in 64 atoms. Each supercell has one k-point, away from Γ, and a cutoff of 420 eV. The host's In has its d shell in the PAW core. The dipoles' long-range part has VASP's Born charges in PBEsol, and the electronic permittivity in r²SCAN from our DFT code. It's multiplied by 1.01 in HSE06 and 0.87 in PBEsol, as fitted to their distant force constants.", "Its third- and fourth-order constants were fitted to the forces in small, randomly shaken supercells, in r²SCAN and in PBEsol. HSE06 has no fit of its own. It takes r²SCAN's, with the third order multiplied by 1.04, the ratio of the two methods' cubic forces in one shaken supercell.", "The conductivity is the lattice's alone, with three-phonon, four-phonon and natural isotope scattering, and is a mean over directions unless one is named. Relaxation times were summed over a mesh of 29,791 wavevectors, except in the three lowest branches, which our own script summed over 6,000 distinct ones that crowd towards Γ. There the three- and four-phonon rates are interpolated, with the three-phonon ones near Γ calculated on meshes two and four times as fine. For longer waves than were calculated, both are taken to fall as the square of the frequency. What the full solution of the Boltzmann equation adds to the relaxation times' result was taken from a mesh of 9,261 wavevectors, and the tunnelling between branches was added."], "known_error": "This method missed our pass mark against measurements at 300 K. For 11 impurities that give few free carriers, r²SCAN's added thermal resistivity is typically off by a factor of 1.6, either way, where the mark was 1.5. The worst three are off by 2.5 to 3, and the conductivity itself typically by 22%. Of 21 pairs of their samples that differ clearly, 15 are in the right order. A twelfth impurity gave no result. The change in the force constants is cut off beyond the nearest atoms, in every method alike. Against r²SCAN's own forces for a frozen sound wave, on ten dopants, that put the bonds' part of the scattering off by about 10% in the middle of the acoustic band, and by a typical factor of 1.5 (2.7 at worst) at the lowest frequencies tested, either way. Against published calculations of 12 defects, r²SCAN's added resistivity is within 40% for nine. For three shallow dopants it's about two to four times smaller than theirs, which we haven't explained."}, "results": {"r²SCAN": {"mean_conductivity_at_300_K_W_per_m_K": {"pure": 63.4, "1e17 per cm³": 62.4, "1e18 per cm³": 55.3, "1e19 per cm³": 34.8, "1e20 per cm³": 14.9, "1e21 per cm³": 5.25}, "defects_per_cm3_that_lower_it_by": {"a tenth": 7.2e+17, "half": 1.4e+19}, "with_1e20_defects_per_cm3": {"fall_at_300_K_percent": 76, "added_thermal_resistivity_at_300_K_m_K_per_kW": 51, "conductivity_at_300_K_with_part_of_the_scattering_W_per_m_K": {"the change of mass alone": 61.9, "the change of the bonds alone": 14.6}, "other_conductivities_W_per_m_K": {"at 200 K": {"pure": 114, "with_defects": 19.9}, "at 400 K": {"pure": 41.8, "with_defects": 12.2}, "at 600 K": {"pure": 23.1, "with_defects": 9.06}, "with boundaries that limit free paths to 20 nm, at 300 K": {"pure": 5.05, "with_defects": 3.12}, "with boundaries that limit free paths to 100 nm, at 300 K": {"pure": 14.2, "with_defects": 5.33}, "with boundaries that limit free paths to 1000 nm, at 300 K": {"pure": 36.9, "with_defects": 8.19}}, "below_which_half_of_the_heat_is_carried_by_relaxation_times_at_300_K": {"frequency_THz": {"pure": 1.5}, "free_path_nm": {"pure": 620}}, "mean_scattering_rates_of_phonons_at_300_K_per_ns": {"0.5 THz": {"by_their_mass_alone": 0.00055, "in_the_pure_crystal": 1.2}, "1 THz": {"by_their_mass_alone": 0.011, "in_the_pure_crystal": 5.0}, "1.5 THz": {"by_their_mass_alone": 0.091, "in_the_pure_crystal": 5.9}, "2 THz": {"by_their_mass_alone": 0.47, "in_the_pure_crystal": 20}}}, "lowest_resonance": {"frequency_THz": 1.3}, "the_guest's_neighbours": [{"to": "2 In", "distance_Å": 2.22, "stretching_constant_eV_per_Å2": 3.9}, {"to": "1 In", "distance_Å": 3.04, "stretching_constant_eV_per_Å2": -0.2}, {"to": "1 In", "distance_Å": 3.12, "stretching_constant_eV_per_Å2": -0.2}], "P's_neighbours_in_the_pure_crystal": [{"to": "4 In", "distance_Å": 2.58, "stretching_constant_eV_per_Å2": 5.6}], "principal_stiffnesses_against_moving_that_atom_alone_eV_per_Å2": {"F": [0.8, 1.9, 8.6], "P in the pure crystal": [10.5, 10.5, 10.5]}}, "HSE06": {"mean_conductivity_at_300_K_W_per_m_K": {"pure": 70.2, "1e17 per cm³": 68.9, "1e18 per cm³": 61.1, "1e19 per cm³": 38.4, "1e20 per cm³": 16.9, "1e21 per cm³": 6.2}, "defects_per_cm3_that_lower_it_by": {"a tenth": 7.1e+17, "half": 1.3e+19}, "with_1e20_defects_per_cm3": {"fall_at_300_K_percent": 76, "added_thermal_resistivity_at_300_K_m_K_per_kW": 45, "conductivity_at_300_K_with_part_of_the_scattering_W_per_m_K": {"the change of mass alone": 68.5, "the change of the bonds alone": 16.5}, "other_conductivities_W_per_m_K": {"at 200 K": {"pure": 124, "with_defects": 22.7}, "at 400 K": {"pure": 46.4, "with_defects": 13.7}, "at 600 K": {"pure": 26.5, "with_defects": 10.1}, "with boundaries that limit free paths to 20 nm, at 300 K": {"pure": 5.17, "with_defects": 3.2}, "with boundaries that limit free paths to 100 nm, at 300 K": {"pure": 14.8, "with_defects": 5.59}, "with boundaries that limit free paths to 1000 nm, at 300 K": {"pure": 39.8, "with_defects": 8.97}}, "below_which_half_of_the_heat_is_carried_by_relaxation_times_at_300_K": {"frequency_THz": {"pure": 1.6}, "free_path_nm": {"pure": 690}}, "mean_scattering_rates_of_phonons_at_300_K_per_ns": {"0.5 THz": {"by_their_mass_alone": 0.00049, "in_the_pure_crystal": 1.1}, "1 THz": {"by_their_mass_alone": 0.0093, "in_the_pure_crystal": 4.9}, "1.5 THz": {"by_their_mass_alone": 0.07, "in_the_pure_crystal": 4.6}}}, "lowest_resonance": {"frequency_THz": 1.4}, "the_guest's_neighbours": [{"to": "2 In", "distance_Å": 2.22, "stretching_constant_eV_per_Å2": 3.4}, {"to": "2 In", "distance_Å": 3.11, "stretching_constant_eV_per_Å2": -0.1}], "P's_neighbours_in_the_pure_crystal": [{"to": "4 In", "distance_Å": 2.56, "stretching_constant_eV_per_Å2": 5.8}], "principal_stiffnesses_against_moving_that_atom_alone_eV_per_Å2": {"F": [0.9, 2.0, 8.3], "P in the pure crystal": [10.9, 10.9, 10.9]}}, "PBEsol": {"mean_conductivity_at_300_K_W_per_m_K": {"pure": 52.4, "1e17 per cm³": 51.6, "1e18 per cm³": 46.2, "1e19 per cm³": 29.7, "1e20 per cm³": 13.0, "1e21 per cm³": 4.63}, "defects_per_cm3_that_lower_it_by": {"a tenth": 7.9e+17, "half": 1.5e+19}, "with_1e20_defects_per_cm3": {"fall_at_300_K_percent": 75, "added_thermal_resistivity_at_300_K_m_K_per_kW": 58, "conductivity_at_300_K_with_part_of_the_scattering_W_per_m_K": {"the change of mass alone": 51.2, "the change of the bonds alone": 12.6}, "other_conductivities_W_per_m_K": {"at 200 K": {"pure": 97.6, "with_defects": 17.4}, "at 400 K": {"pure": 34.2, "with_defects": 10.6}, "at 600 K": {"pure": 18.5, "with_defects": 7.72}, "with boundaries that limit free paths to 20 nm, at 300 K": {"pure": 4.65, "with_defects": 2.91}, "with boundaries that limit free paths to 100 nm, at 300 K": {"pure": 12.4, "with_defects": 4.85}, "with boundaries that limit free paths to 1000 nm, at 300 K": {"pure": 30.6, "with_defects": 7.18}}, "below_which_half_of_the_heat_is_carried_by_relaxation_times_at_300_K": {"frequency_THz": {"pure": 1.4}, "free_path_nm": {"pure": 630}}, "mean_scattering_rates_of_phonons_at_300_K_per_ns": {"0.5 THz": {"by_their_mass_alone": 0.00064, "in_the_pure_crystal": 1.5}, "1 THz": {"by_their_mass_alone": 0.013, "in_the_pure_crystal": 4.5}, "1.5 THz": {"by_their_mass_alone": 0.14, "in_the_pure_crystal": 9.6}, "2 THz": {"by_their_mass_alone": 0.53, "in_the_pure_crystal": 27}}}, "lowest_resonance": {"frequency_THz": 1.2}, "the_guest's_neighbours": [{"to": "2 In", "distance_Å": 2.24, "stretching_constant_eV_per_Å2": 3.4}, {"to": "1 In", "distance_Å": 2.99, "stretching_constant_eV_per_Å2": -0.1}, {"to": "1 In", "distance_Å": 2.99, "stretching_constant_eV_per_Å2": -0.2}], "P's_neighbours_in_the_pure_crystal": [{"to": "4 In", "distance_Å": 2.57, "stretching_constant_eV_per_Å2": 5.6}], "principal_stiffnesses_against_moving_that_atom_alone_eV_per_Å2": {"F": [0.6, 1.8, 7.6], "P in the pure crystal": [10.2, 10.2, 10.2]}}}, "structure": {"host": {"cell_in_Å": {"r²SCAN": {"a": 5.947}, "HSE06": {"a": 5.922}, "PBEsol": {"a": 5.932}}, "sites_in_r²SCAN": [["In", "4a", 0.0, 0.0, 0.0], ["P", "4c", 0.25, 0.25, 0.25]], "starting_structure": "a measured one from the Crystallography Open Database"}, "the_guest's_place_in_r²SCAN_as_fractions_of_the_cell": [0.258, 0.055, 0.243], "nearby_atoms_in_r²SCAN_in_Å_from_the_guest_with_x_along_a_and_y_in_the_plane_of_a_and_b": [["F", 0.0, 0.0, 0.0], ["In", -1.56, -0.56, -1.48], ["In", 1.48, -0.56, 1.56], ["In", 1.04, 2.66, -1.05], ["In", -1.14, 2.67, 1.13], ["P", 2.97, -1.89, 0.0], ["P", -0.01, -1.88, -2.98], ["P", -0.09, -1.88, 3.05], ["P", -3.06, -1.87, 0.08], ["In", 1.44, -3.36, -1.45], ["In", -1.54, -3.36, 1.54], ["P", 2.71, 1.26, -2.71], ["P", -2.81, 1.26, 2.8], ["P", 2.84, 1.15, 2.93], ["P", -2.94, 1.15, -2.85], ["In", 4.36, -0.27, -1.46], ["In", 1.45, -0.27, -4.36]]}, "notes": {"on all the methods": ["These values are for this defect alone, spread at random, with no clusters or precipitates. The higher concentrations may be far more than the crystal can dissolve.", "In r²SCAN the guest has moved 1.2 Å off the site of the P that it replaces, so it isn't a plain substitution, and is more like an interstitial beside a vacancy.", "Spin–orbit coupling is left out.", "In r²SCAN, the added resistivity at 1e20 per cm³ changes by 2.8% without the finest mesh of wavevectors, by relaxation times, and by 1.4% if the second neighbours' own force constants come from the strain alone.", "The pure crystal's own force constants and scattering rates were calculated once beforehand, in 161 core-hours, which the runs below leave out."], "on r²SCAN": ["The guest is held so loosely that it would move by 0.23 Å (root mean square) along its softest direction at 300 K, against 0.10 Å in the pure crystal. Harmonic force constants describe that poorly, so these values are rough."], "on HSE06": ["The guest is held so loosely that it would move by 0.21 Å (root mean square) along its softest direction at 300 K, against 0.10 Å in the pure crystal. Harmonic force constants describe that poorly, so these values are rough."], "on PBEsol": ["The guest is held so loosely that it would move by 0.27 Å (root mean square) along its softest direction at 300 K, against 0.11 Å in the pure crystal. Harmonic force constants describe that poorly, so these values are rough."]}, "run_times": ["r²SCAN relaxation in VASP, 2 runs (64 to 216 atoms): 676 to 1,293 s each on 32 vCPUs (AMD EPYC).", "r²SCAN relaxation in VASP (64 atoms): 69 s on 16 vCPUs (Intel Xeon).", "r²SCAN force constants in VASP, 2 runs (64 atoms): 615 to 1,829 s each on 16 vCPUs (AMD EPYC).", "the change in the force constants, and the supercell's stability, 4 runs: 2 s each on 4 vCPUs (AMD EPYC).", "r²SCAN force constants in VASP, 8 runs (216 atoms): 957 to 2,450 s each on 32 vCPUs (AMD EPYC, Intel Xeon).", "the T-matrix, and the Boltzmann equation in phono3py, 3 runs: 311 to 372 s each on 16 vCPUs (AMD EPYC, Intel Xeon).", "the scattering's phase shifts, for any resonances, 3 runs: 74 to 95 s each on 16 vCPUs (AMD EPYC, Intel Xeon).", "HSE06 relaxation in VASP (64 atoms): 672 s on 16 vCPUs (AMD EPYC).", "HSE06 force constants in VASP, 2 runs (64 atoms): 1,530 to 1,770 s each on 16 vCPUs (AMD EPYC, Intel Xeon).", "PBEsol relaxation in VASP (64 atoms): 109 s on 16 vCPUs (AMD EPYC).", "PBEsol force constants in VASP (64 atoms): 508 s on 16 vCPUs (AMD EPYC)."]}